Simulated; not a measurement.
{"fragment": "RuO2", "formula": "RuO2", "covered_by": "CO*, 4 in the cell, or 3.9 a nm²", "face": "Ru(0001)", "about": "Part of a network of reactions for the thermal atomic layer deposition of Ru on itself. The slab was cut from the crystal at rev-vdW-DF2's lattice (a = 2.711, c = 4.276 Å), and is 6.4 Å thick, with its lowest 50% of atoms held. In rev-vdW-DF2's tests of this slab with Cl, CO and an adatom, a finer k-mesh than the energies' moved an energy of adsorption by up to 0.01 eV (0.5%), a wider cell (where the site was the same) by 0.01 eV (0.6%), and more held layers by 0.07 eV (3.3%), where the percentages are of those energies' mean size.", "method": "Plane-wave PAW DFT in our DFT code. rev-vdW-DF2 made the structures and vibrations, from starts that learned potentials proposed, and r²SCAN+rVV10, optB88-vdW and RPBE are single points on those structures. optB88-vdW is close kin to rev-vdW-DF2, so their agreement shows little. RPBE has no dispersion, so it binds large fragments too weakly, to the slab and to each other. A star marks what is adsorbed. Energies are electronic, with no zero-point energy unless they say so. PET-MAD ran with D3 dispersion. The slab is Ru64, with its lowest 32 atoms held, in a cell of 1.02 nm² by 22.5 Å, with a dipole correction. Its k-mesh is 2×2 shifted for structures and 3×3 shifted for energies, which are extrapolated from a Gaussian smearing of 0.2 eV. Each energy had a search for lower electronic states. rev-vdW-DF2's also tested for a magnet, and the other methods have spin only where it found one. In a bond or a structure the slab's atoms are marked (s) and the layer's (l), and z is from the slab's highest atom under the layer alone. Atoms count as bonded within 1.22 times the sum of their covalent radii plus 0.1 Å, and hollows of different stacking aren't told apart. Wavenumbers are with the slab held still, so by the reduced mass the stretch of a bond to one of its atoms is too low, by up to about half where that atom is much the lighter. The layer is held still too, so the stretch of a heavy atom's bond to one of its light atoms can be several times too low. The layer's copies are spectators, and whatever the equation names is added to them. Every structure has that same count, which stay whole on the slab but are arranged anew, and its energy is taken against the layer alone, as its own search arranged it, which needn't be the lowest way. What is added can squeeze the spectators into the rest of a small cell, which can cost more than on a wide face at this coverage. Only a metal atom that is added, bare or in a complex, may bond to spectators, and not if one of its ligands is their like. Any other bond to one counts as another species, and so as another step. Whether such a layer would form, or last at a process's temperature, isn't tested here.", "the_layer_alone_in_rev-vdW-DF2": {"copies_by_their_bonds": {"C to 1 Ru": 4}}, "known_errors": ["Against 9 binding energies of H, O and small molecules on Ru, Rh and Ir, derived from measurements, the mean absolute error was 0.33 eV (29% of the mean size) in rev-vdW-DF2, 0.49 (43%) in r²SCAN+rVV10, 0.33 (29%) in optB88-vdW and 0.29 (25%) in RPBE. In rev-vdW-DF2, all of them were too strong. RPBE's error is mostly that of NH₃ and two alkanes, which it binds too weakly or not at all. In rev-vdW-DF2, 7 differences between them of over 0.2 eV (0.61 on average) were 25% off, and 100% had the right sign. So rev-vdW-DF2 missed our pass mark (0.2 eV and 25%, with differences under 50% off and 85% right in sign). Trends between faces are barely tested. No measured case had a halogen, a precursor or a large ligand, or was on Mo or a compound.", "In all 26 whole reactions that were checked against tabulated enthalpies (of metal halides, carbonyls and RuO₄), all four methods put the way from the gaseous precursor to the film too far uphill, by a mean 1.6 to 1.9 eV a molecule (47% to 57% of the mean size). Their spread doesn't show this error, and how it's shared among the steps is unknown.", "That check is of clean faces. Among spectators only two values were checked, water's binding among O on Ru and CO's barrier to burning among O on Rh (with 0.44 of a layer, against the measured 0.5), and the mean absolute error was 0.18 eV (20% of the mean size) in rev-vdW-DF2, 0.33 (37%) in r²SCAN+rVV10, 0.18 (21%) in optB88-vdW and 0.27 (30%) in RPBE. These are too few for a pass.", "A lower arrangement may exist. A fragment that is no step's reactant has seldom had such a start.", "Of 161 random states and tops on covered faces, a search twice as long from another seed found one lower by over 0.1 eV for 29 (18%), by 1.12 eV at most, and only a higher one for 25. It found one for 1 of the 2 that had none.", "In 14 random cases with no spin in the narrower cells, VASP's r²SCAN+rVV10 gave the saddles' heights over their two ends within 0.008 eV of this program's on average (1.0% of their mean size), and 0.04 eV at worst."], "search": "The learned potential PET-MAD relaxed 56 starts, and then 32 changes to the lowest. Another learned potential relaxed the lowest again. DFT relaxed 5 of the proposed structures.", "reaction": "RuO2(g) → RuO2*", "its_energy_eV": {"covered": {"rev-vdW-DF2": -4.81, "r²SCAN+rVV10": -5.2, "optB88-vdW": -4.76, "RPBE": -3.23, "range": "1.97 eV, 44% of their mean size (0.44 eV without RPBE)", "signs": "agree"}, "clean": {"rev-vdW-DF2": -5.03, "r²SCAN+rVV10": -5.51, "optB88-vdW": -4.96, "RPBE": -3.54}}, "rise_from_the_clean_face_eV": {"rev-vdW-DF2": 0.22, "r²SCAN+rVV10": 0.3, "optB88-vdW": 0.2, "RPBE": 0.31, "range": "0.11 eV, 43% of their mean size (0.10 eV without RPBE)", "signs": "agree"}, "in_rev-vdW-DF2": {"bonded": "Ru to 4 Ru; O to 1 Ru (×2)", "bonded_on_the_clean_face": "Ru to 3 Ru; O to 2 Ru (×2)", "bonds_to_the_slab_Å": {"Ru1–Ru(s)": [2.35, 2.38, 2.82, 2.86], "O2–Ru(s)": [1.99], "O3–Ru(s)": [1.98]}, "own_bonds_Å": {"Ru1–O2": 1.87, "Ru1–O3": 1.86}, "bader_charge_e": -0.83, "bader_charges_e": {"Ru1": 0.79, "O2": -0.81, "O3": -0.81}, "work_function_eV": {"the_layer_alone": 5.94, "with_it": 5.97}, "wavenumbers_cm-1": "91 129 181 197 206 326 345 607 623", "to_the_nearest_spectators_Å": ["O2–C(l) 3.05", "O3–C(l) 3.13", "Ru1–C(l) 3.82"], "structure_Å": "Ru1 0.00 0.00 1.66; O2 1.64 0.84 1.97; O3 -1.63 -0.84 1.96; Ru(s) -1.98 -1.17 0.03; Ru(s) 0.86 -1.32 -0.13; Ru(s) -0.68 1.35 -0.14; Ru(s) 2.08 1.16 0.06; C(l) 0.96 3.82 1.86; C(l) -4.76 -1.12 1.90; C(l) -0.67 -3.76 1.86"}, "run_times": ["a search for a fragment's layers with the learned potential PET-MAD (104 atoms): 2,716 s on 16 vCPUs (AMD EPYC).", "anneals by molecular dynamics, and relaxations with a learned potential, and not DFT (72 atoms): 202 s on one shared H100.", "relaxations with a learned potential, and not DFT, 2 runs (72 to 75 atoms): 1 to 2 s each on one shared H100.", "rev-vdW-DF2 relaxation of a slab in our DFT code, 10 runs (72 to 75 atoms): 74 to 314 s each on 16 vCPUs (AMD EPYC, Intel Xeon).", "rev-vdW-DF2 single point on a slab in our DFT code, with a search for lower electronic states, 3 runs (72 to 75 atoms): 20 to 352 s each on 16 vCPUs (AMD EPYC, Intel Xeon).", "a search for a fragment's poses with the learned potential PET-MAD (67 atoms): 90 s on 16 vCPUs (AMD EPYC).", "a search for a fragment's poses among spectators with the learned potential PET-MAD (75 atoms): 262 s on 16 vCPUs (Intel Xeon).", "r²SCAN+rVV10 single point on a slab in our DFT code, with a search for lower electronic states, 2 runs (72 to 75 atoms): 102 to 212 s each on 16 vCPUs (AMD EPYC).", "optB88-vdW single point on a slab in our DFT code, with a search for lower electronic states, 2 runs (72 to 75 atoms): 41 to 77 s each on 16 vCPUs (AMD EPYC, Intel Xeon).", "RPBE single point on a slab in our DFT code, with a search for lower electronic states, 2 runs (72 to 75 atoms): 32 to 38 s each on 16 vCPUs (AMD EPYC).", "rev-vdW-DF2 force constants of an adsorbate by finite differences in our DFT code (75 atoms): 219 s on 16 vCPUs (AMD EPYC)."]}